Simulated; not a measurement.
{"molecule": "AlMe(NMe2)2", "what": "The cross section and rate for the ionisation of bis(dimethylamido)(methyl)aluminium by electrons, with its polarisability, in the gas", "formula": "C5H15AlN2", "ligands": {"Me": "methyl", "NMe2": "dimethylamido"}, "about": "Each species is calculated as one molecule in vacuum, in its lowest form found. Molecules are chosen to fill series, and some have never been made.", "series": ["The ions of MMe(NMe2)2, in the gas", "The ions of Al(NMe2)2X, in the gas", "The ions of AlMeX2, in the gas", "The ions of AlMe₃₋ₙ(NMe2)ₙ, in the gas", "The ions of AlMe(NMe2)ₙ, in the gas"], "method": {"structure": "The lowest form found of the neutral, a singlet, from starts that the learned potential OrbMol-v2 proposed. It was relaxed in ωB97X-D3(BJ), in PySCF.", "cross_section": "The binary-encounter-Bethe (BEB) model of Kim and Rudd (Phys. Rev. A 50, 3954), a formula with no fitted constant, on the binding and kinetic energies of Hartree–Fock orbitals from PySCF 2.15.1. Those are in def2-TZVP. The level with the largest share (100%) of the orbital that ωB97X-D3(BJ)'s ion lacks is moved to ωB97M-V's vertical ionisation energy, as is any that lies above that, and the others keep Hartree–Fock's energies, which are often too deep. The rates depend strongly on those levels, so they're rougher than the peak. It's the total over all the ions that a collision gives, but leaves out excitation followed by autoionisation. Orbitals of like energies are listed together. Atoms beyond Ne have that basis uncontracted, and SBKJC core potentials, after Huo and Kim (Chem. Phys. Lett. 319, 576). Ionisation from those cores is left out.", "on_G₀W₀'s_levels": "The same sum, on ωB97X-D3(BJ)'s orbitals in that basis, with their binding energies from PySCF's G₀W₀ (density-fitted, by analytic continuation), and with no level moved. Each estimates a band of the photoelectron spectrum, without spin–orbit coupling, though beyond about 20 eV a real band often breaks up into satellites. Levels that DFT puts deeper than 40 eV only keep DFT's energies, and are marked so. A level's make-up is Löwdin's, in the free atoms' orbitals.", "dipole_and_polarisability": "ωB97M-V without its VV10 term, in PySCF, with all electrons in x2c-TZVPPall and diffuse functions. The polarisability is the electronic part alone, from the dipole in small static fields."}, "checks_against_measurements": ["On 13 measured peak cross sections of main-group molecules (etchants, CO2 and halides of Si, Ga, Ge and Sn), BEB on Hartree–Fock's levels is off by a mean of 1.54 Å² (20.6%), and it misses the limits that were set beforehand (20% in values, 50% in their differences, and 85% of those with the right sign). Its mean signed error is -9.8%, and its largest is 3.71 Å². Its differences between related molecules are 38% off, and 10 of the 11 that are clearly not zero have the right sign. On those 13, BEB on G₀W₀'s levels is off by 22.7%, and misses the limits too. On 7 more (alcohols, oxides of nitrogen and C2H2), which are too few to judge, the two are off by 12.5% and 20.6%, or 16.1% and 19.5% with a rough value for SiMe4.", "The rates, and the cross sections away from the peak, aren't checked.", "On 240 measured photoelectron bands up to 20 eV, of 50 small closed-shell molecules with no metal (matched in order), G₀W₀ is off by a mean of 0.24 eV (1.6%) and at most 1.0 eV, which passes the limit of 3% that was set beforehand. On 58 measured first bands of closed shells, many with heavy atoms, G₀W₀ is off by a mean of 0.15 eV (1.3%) and at most 0.5 eV, which passes the limit of 3% that was set beforehand. Radicals' aren't checked.", "On 16 measured polarisabilities (of hydrides, halides, three metallocenes and OsO4), ωB97M-V is off by a mean of 0.31 Å³ (3.6%), which passes the limit of 6% that was set beforehand, as do its trends. It had no case like this one, so this counts as unchecked."], "vertical_ionisation_energy_eV": {"ωB97M-V": 7.88, "PBE0-D3(BJ)": 7.45, "r²SCAN-D4": 7.21, "B2GP-PLYP-D3(BJ)": 7.72, "CCSD(T)": 7.92}, "Hartree–Fock_orbitals_[binding_eV,kinetic_eV,electrons]": [[9.0, 40.7, 2, "moved to the ionisation energy"], [9.5, 37.1, 2], [11.3, 29.3, 2], [12.4, 39.1, 2], [13.5, 32.0, 4], [13.8, 33.0, 2], [14.4, 26.5, 8], [16.0, 33.8, 4], [16.5, 26.1, 4], [16.9, 28.1, 2], [17.7, 27.4, 2], [22.4, 38.3, 4], [24.7, 32.0, 2], [25.5, 36.5, 4], [31.9, 46.3, 4], [305.6, 436.0, 10], [422.2, 601.9, 4]], "BEB_cross_section_Å²": {"8 eV": 0.0235, "10 eV": 0.495, "12 eV": 1.22, "15 eV": 2.95, "20 eV": 7.57, "30 eV": 14.5, "50 eV": 20.2, "70 eV": 21.4, "100 eV": 20.8, "200 eV": 16.4, "500 eV": 9.56, "1000 eV": 5.78}, "its_peak": {"eV": 74, "Å²": 21.4}, "BEB_rate_coefficient_for_Maxwellian_electrons_m³_per_s": {"kT = 2 eV": {"value": 7.1e-16, "with_the_methods'_highest_and_lowest_ionisation_energies": [7e-16, 9.6e-16]}, "kT = 3 eV": {"value": 4.8e-15, "with_the_methods'_highest_and_lowest_ionisation_energies": [4.7e-15, 5.6e-15]}, "kT = 5 eV": {"value": 2.9e-14, "with_the_methods'_highest_and_lowest_ionisation_energies": [2.8e-14, 3.1e-14]}, "kT = 10 eV": {"value": 1.5e-13, "with_the_methods'_highest_and_lowest_ionisation_energies": [1.5e-13, 1.5e-13]}}, "on_G₀W₀'s_levels": {"G₀W₀_levels_[binding_eV,kinetic_eV,electrons,make-up]": [[8.1, 41.9, 2, "75% N 2p"], [8.7, 37.2, 2, "64% N 2p"], [10.6, 30.9, 2, "63% C 2p"], [11.5, 40.7, 2, "46% N 2p, 24% C 2p"], [12.8, 32.3, 4, "49% C 2p, 32% H 1s"], [13.0, 32.8, 2, "48% C 2p, 29% H 1s"], [13.7, 27.1, 8, "59% C 2p, 38% H 1s"], [14.9, 34.7, 4, "49% C 2p, 29% N 2p"], [15.3, 26.5, 4, "52% C 2p, 25% H 1s"], [15.7, 28.4, 2, "47% C 2p, 23% H 1s"], [16.3, 27.5, 2, "42% C 2p, 29% N 2p"], [20.0, 39.4, 4, "31% H 1s, 22% C 2s"], [21.8, 32.8, 2, "51% C 2s, 38% H 1s"], [22.7, 37.7, 4, "48% C 2s, 32% H 1s"], [27.2, 46.9, 4, "43% N 2s, 26% C 2s"], [279.6, 435.5, 10, "99% C 1s", "DFT's"], [391.2, 601.4, 4, "100% N 1s", "DFT's"]], "BEB_cross_section_Å²": {"10 eV": 0.558, "12 eV": 1.45, "15 eV": 3.74, "20 eV": 9.12, "30 eV": 16.8, "50 eV": 22.8, "70 eV": 23.8, "100 eV": 23.0, "200 eV": 18.0, "500 eV": 10.4, "1000 eV": 6.27}, "its_peak": {"eV": 71, "Å²": 23.8}, "BEB_rate_coefficient_for_Maxwellian_electrons_m³_per_s": {"kT = 2 eV": 8.3e-16, "kT = 3 eV": 5.7e-15, "kT = 5 eV": 3.4e-14, "kT = 10 eV": 1.7e-13}, "agreement": "Its first level, at 8.14 eV, is 3% above ωB97M-V's vertical ionisation energy. Its peak is 11% above that on Hartree–Fock's levels, and its rate at kT = 3 eV is 20% above theirs."}, "in_ωB97M-V": {"dipole_moment_D": 0.17, "mean_polarisability_Å³": 16.1}, "atoms_in_ωB97X-D3(BJ)_Å": "Al 0.000 0.000 0.000; C -0.643 -1.801 0.391; H -1.693 -1.797 0.727; H -0.570 -2.481 -0.472; H -0.051 -2.255 1.205; C 1.801 1.482 -1.686; N 0.923 0.347 -1.485; C 0.883 -0.519 -2.648; H 1.436 2.159 -2.485; H 2.818 1.154 -1.978; H 1.900 2.071 -0.763; H 0.496 0.009 -3.542; H 0.229 -1.387 -2.469; H 1.889 -0.906 -2.907; C -0.280 2.727 0.917; N -0.330 1.302 1.171; C -0.727 1.005 2.534; H 0.504 3.234 1.515; H -1.244 3.213 1.167; H -0.078 2.930 -0.145; H -1.719 1.436 2.776; H -0.790 -0.083 2.695; H -0.006 1.409 3.272", "run_times": ["ωB97X-D3(BJ) relaxations of a neutral species, with its vibrations, and its single points in four functionals and with spin–orbit coupling, and its ions at that structure, its Hartree–Fock orbitals and its dipole in small fields, in PySCF (23 atoms): 943 s on 8 vCPUs (AMD EPYC).", "ωB97X-D3(BJ) single points of a neutral and its cation, with the neutral's Hartree–Fock orbitals and G0W0 levels, in PySCF (23 atoms): 181 s on 8 vCPUs (AMD EPYC)."]}